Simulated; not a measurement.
{"formula": "MgZr2Zn", "space_group": "P4mm", "property": "plasma frequency and Fermi velocity", "method": {"name": "r²SCAN", "program": "The DFT code and BoltzTraP2 26.3.1", "known_error": "In our tests on 28 metals, its plasma frequencies missed the measured ones by 13% in the median and were mostly too high, most of all in the magnets Fe and FeSn, at 1.7 and 2.6 times the measured."}, "notes": ["BoltzTraP2 interpolated the bands from 234 irreducible k-points. The sums over the Fermi surface are at 300 K, without spin–orbit coupling. The plasma frequency is Drude's, unscreened. All electrons are taken to have one mean free path λ, which isn't calculated. Correlations that make electrons heavier are left out.", "These are the figures of the magnetic order that is given, and can change much with that order."], "caution": "The crystal's structure or ground state is in some doubt; see the notes after the results.", "values": {"plasma_frequency_eV": 3.73, "rms_fermi_velocity_1e5_m_per_s": 3.98, "resistivity_times_mean_free_path_1e-16_ohm_m2": 15.3, "lowest_plasma_frequency_eV": 2.44, "highest_plasma_frequency_eV": 4.22, "resistivity_times_mean_free_path_along_best_axis_1e-16_ohm_m2": 12.0, "resistivity_times_mean_free_path_along_worst_axis_1e-16_ohm_m2": 33.7, "spin_polarisation_of_current_percent": 6}, "structure": {"cell": {"a": 3.139, "c": 8.33}, "sites": [["Mg", "1a", 0, 0, 0], ["Zr", "1a", 0, 0, 0.4377], ["Zr", "1b", 0.5, 0.5, 0.7115], ["Zn", "1b", 0.5, 0.5, 0.2073]], "relaxed_in": "r²SCAN", "starting_structure": "a calculated one from the Open Quantum Materials Database"}, "ground_state": {"method": "r²SCAN", "program": "dft", "energy_above_hull_meV_per_atom": 56, "magnetic_order": "ferromagnetic", "kind_of_order_is_decided_in_this_method": false}, "notes_on_the_results": {"notes": ["The plasma frequency is 4.22 eV in the ab plane and 2.44 along c, with a root mean square of 3.73.", "The resistivity times λ is 12.0 × 10⁻¹⁶ Ω m² in the ab plane and 33.7 along c, with a harmonic mean of 15.3.", "The mean plasma frequency is 2.71 eV for the majority spin and 2.55 eV for the minority spin, which add in squares. In these sums the two spins have 0.38 and 0.31 states per eV and atom, with root-mean-square velocities of 3.91 and 4.06 × 10⁵ m/s. With one relaxation time, the current's spin polarisation is 6%, in favour of the majority spin.", "The remaining notes are on the crystal's structure and ground state.", "The magnetic order is undecided, since the lowest states are too close to rank with confidence. DFT often gives a metal weak moments that the real one lacks, so this one's may not be real."]}, "run_times": {"this_property": ["r²SCAN single point with band energies, 3 runs (4 atoms, 2,560 k-points, spin-polarised): from 11 s (bands at 98 k-points) to 33 s (bands at 320 k-points) on 16 vCPUs (Intel Xeon), summing to 70 s.", "BoltzTraP2, band interpolation and Boltzmann transport, 2 runs (4 atoms, 8 bands): 8 s (98 irreducible k-points) and 8 s (234 irreducible k-points) on 4 vCPUs (Intel Xeon).", "Together these used 20 vCPU-minutes."]}}